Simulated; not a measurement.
{"formula": "NaMgRuCl6", "space_group": "P-31c", "property": "electric field gradients and quadrupole couplings", "method": {"name": "r²SCAN", "program": "dft", "known_error": "In our tests on 74 crystals, none a known magnet or with a U, 83 quadrupole couplings lay typically 10% from the measured ones, but small ones can be far off, and in four salts with nearly degenerate d orbitals Fe's Mössbauer splittings were mostly 1.6 to 3 times too large."}, "notes": ["The gradients are for atoms at rest. Vzz is the tensor's principal value of largest size. A coupling is the size of eQVzz/h, for the isotope's tabulated quadrupole moment Q (Stone, IAEA, INDC(NDS)-0833, 2021).", "The gradients are those of the magnetic state, whose order, uneven filling of the orbitals or slight distortion can give a site a gradient or an asymmetry that the structure's symmetry forbids. Where it makes a site's atoms differ, the largest is given. An NQR line leaves out the hyperfine field of that order, which would split it.", "The remaining notes are on the crystal's structure and ground state.", "r²SCAN can choose the wrong magnetic order, or give one to a crystal that really has none."], "caution": "The crystal's structure or ground state is in some doubt; see the notes after the results.", "values": {"sites": {"Na": {"Vzz_1e21_V_per_m2": -0.3, "asymmetry": 0.01, "isotope": "23Na", "quadrupole_coupling_size_MHz": 0.747, "highest_NQR_line_MHz": 0.374}, "Mg": {"Vzz_1e21_V_per_m2": 0.31, "asymmetry": 0.0, "isotope": "25Mg", "quadrupole_coupling_size_MHz": 1.49, "highest_NQR_line_MHz": 0.446}, "Ru": {"Vzz_1e21_V_per_m2": 18.3, "asymmetry": 0.03, "isotope": "101Ru", "quadrupole_coupling_size_MHz": 204, "highest_NQR_line_MHz": 61.1}, "Cl": {"Vzz_1e21_V_per_m2": 14.0, "asymmetry": 0.67, "Vzz_axis": "towards a neighbouring Ru", "isotope": "35Cl", "quadrupole_coupling_size_MHz": 27.7, "highest_NQR_line_MHz": 14.9}}}, "structure": {"cell": {"a": 6.296, "c": 12.118}, "sites": [["Na", "2b", 0, 0, 0], ["Mg", "2c", "1/3", "2/3", 0.25], ["Ru", "2d", "2/3", "1/3", 0.25], ["Cl", "12i", 0.0148, 0.3642, 0.6386]], "relaxed_in": "r²SCAN", "starting_structure": "a calculated one from the Alexandria database"}, "ground_state": {"method": "r²SCAN", "program": "dft", "energy_above_hull_meV_per_atom": 9, "magnetic_order": "antiferromagnetic"}, "notes_on_the_results": {"notes": ["By Löwdin's projections, Cl's p orbital along the axis of Vzz holds 1.68 electrons, and the two across it 1.93 each on average. These counts move charge from anions to cations, so they compare only between sites with like neighbours, and to about 0.03 electron. In our tests such counts followed large changes of a gradient, but not always those of about 10%.", "The remaining notes are on the crystal's structure and ground state.", "Without a U, the gap in r²SCAN of a compound with moments on an open d shell can be several times too narrow.", "The ground state leaves out spin–orbit coupling, which is strong on Ru, and can change or remove the moments, and with them the order and any gap."]}, "run_times": {"this_property": ["r²SCAN single point with electric field gradients (36 atoms, 54 k-points, spin-polarised): 45 s on 16 vCPUs (Intel Xeon).", "r²SCAN single point (36 atoms, 54 k-points, spin-polarised): 83 s on 16 vCPUs (Intel Xeon).", "Together these used 34 vCPU-minutes."]}}